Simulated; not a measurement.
{"title": "H* + H* → H₂(g), at the two atoms of one dimer (Ge–H and Ge–H) on H-covered Si₀.₅Ge₀.₅(001)-2×1, strained to the lattice of Si (−2.0%)", "sort": "recombinative desorption", "process": "epitaxy on Si₀.₅Ge₀.₅ from the vapour, or its doping, pretreatment or contamination", "equation": "H* + H* → H₂(g)", "surface": "H-covered Si₀.₅Ge₀.₅(001)-2×1, strained to the lattice of Si (−2.0%): rows of dimers, eight to a cell. Each dangling bond bears H. The site is the two atoms of one dimer (Ge and Ge), which each bear H. In the equation, * marks a group on the surface.", "series": [{"series": "recombinative desorption, as the crystal changes (reaction: H* + H* → H₂(g); face: (001)-2×1; cover of the other sites: H; strain: that of growth on Si; at the two atoms of one dimer (Ge–H and Ge–H))", "what_changes": "the crystal", "here": "Si₀.₅Ge₀.₅"}, {"series": "recombinative desorption, as the site's atoms change (reaction: H* + H* → H₂(g); crystal: Si₀.₅Ge₀.₅; face: (001)-2×1; cover of the other sites: H; site: the two atoms of one dimer; strain: that of growth on Si)", "what_changes": "the site's atoms", "here": "at the two atoms of one dimer (Ge–H and Ge–H)"}, {"series": "recombinative desorption, as the cover of the other sites changes (reaction: H* + H* → H₂(g); crystal: Si₀.₅Ge₀.₅; face: (001)-2×1; strain: that of growth on Si; at the two atoms of one dimer (Ge–H and Ge–H))", "what_changes": "the cover of the other sites", "here": "H"}, {"series": "recombinative desorption, as the reaction changes (crystal: Si₀.₅Ge₀.₅; face: (001)-2×1; cover of the other sites: H; site: the two atoms of one dimer; site's atoms: Ge and Ge; strain: that of growth on Si)", "what_changes": "the reaction", "here": "H* + H* → H₂(g), at the two atoms of one dimer (Ge–H and Ge–H)"}, {"series": "recombinative desorption, as the site changes (reaction: H* + H* → H₂(g); crystal: Si₀.₅Ge₀.₅; face: (001)-2×1; cover of the other sites: H; site's atoms: Ge and Ge; strain: that of growth on Si)", "what_changes": "the site", "here": "at the two atoms of one dimer (Ge–H and Ge–H)"}], "method": {"slab": "The slab has 7 atomic layers, and was built, before its strain, at the weighted mean of the r²SCAN+rVV10 lattice constants of Si and Ge. Its atoms are in one fixed random arrangement, apart from the site's, and other arrangements would give other values. Its lowest two layers are held, as is the underside's ending of H. The top's reconstruction and cover were chosen, and weren't tested against others. For this record DFT relaxed all but the 64 held atoms of the slab's 160 (Ge₅₇Si₅₅H₄₈), in a periodic cell of 15.37 by 15.37 Å at 90° (2.36 nm²) that is 25 Å high.", "dft": "Plane-wave PAW DFT in our DFT code, with a cutoff of 510 eV (around which the plane waves fade out), the single k-point (0.25, 0.25), Gaussian smearing of 0.02 eV and a dipole correction. Each gas is one molecule in a box, at the same cutoff. Structures were converged on r²SCAN+rVV10's own forces, to 0.03 eV/Å unless a doubt says otherwise, by our optimiser, in which a learned potential only chooses the next point. Each energy is then a single point with a search for lower electronic states, magnetic ones included. The values in HSE06-D3(BJ), rev-vdW-DF2 and RPBE are such single points on r²SCAN+rVV10's structures, and not those methods' own minima or saddles. RPBE has no dispersion term, so can put a state that dispersion binds, as it does a large adsorbed molecule, far too high.", "search": "Paths were searched with the potential PET-MAD (PET-MAD-S 1.6, learned from r²SCAN without spin), with D3(BJ) added. From 3 choices of reacting atoms it relaxed 190 poses with the bonds half made, tried to climb from 3 of them to saddles, and drove the bonds from 20 other starts, and found 23 paths, repeats included. 2 of the lowest paths were then tried in DFT. The record gives one that runs downhill from the gas if there is one, and otherwise the lowest, preferring those without side reactions. Each saddle has a negative curvature in DFT, and was followed down on both sides. A lower path, or another reaction altogether, may exist.", "clusters": "A value “on a cluster” is the slab's in HSE06-D3(BJ), plus the named method's less HSE06-D3(BJ)'s on H14Ge6Si3, which is cut from each structure around the reacting atoms, with H on its 12 cut bonds. A gas is its own cluster. Those runs are our DFT code's, all-electron and scalar-relativistic, with the functionals in x2c-TZVPPall with added diffuse functions, and with no counterpoise correction. Whatever the cluster leaves out, such as most of a molecule's binding by dispersion, stays the hybrid's. As a test of the cut, the change from r²SCAN+rVV10 to HSE06-D3(BJ) in the barrier differs by 0.01 eV between cluster and slab, or 1% of that value.", "zero_point_terms": "They are harmonic, from the vibrations of 8 atoms at and around the reacting bonds, with all the others held. Each is for r²SCAN+rVV10's own states, and needn't suit a method whose value is between others."}, "known_errors": ["This sort of step missed our check against measurements. Against 6 measured barriers to the desorption of H₂ from Si, Ge and diamond, and of HCl and HBr from Ge, with zero-point terms added and the lowest of our mechanisms for each, r²SCAN+rVV10 was off by 0.33 eV on average (15% of their mean size), and too high in 4. On the same structures the error was 0.34 eV (15%) in HSE06-D3(BJ), 0.43 eV (19%) in rev-vdW-DF2, 0.49 eV (21%) in RPBE. Of 8 differences over 0.3 eV between those cases, r²SCAN+rVV10 had the right sign in 8, and was off by 0.63 eV (39%) on average. Most of the references rest on desorption peaks with an assumed prefactor, and are uncertain by about 15%. The largest misses, on diamond, are each for one mechanism. ", "In 94 random steps of this kind, a second search with two to four times the tries found a path more than 0.1 eV lower, or one with no barrier, in 6, where barriers averaged 1.0 eV. Six slower ones hadn't ended, and neither search can find a mechanism that wasn't among its routes.", "On our structures, mostly of non-metals, VASP's single points repeated 133 of r²SCAN+rVV10's barriers to 0.008 eV on average (1% of their mean size), and 159 reaction energies to 0.012 eV (1%). A finer k-mesh moved such values by under 0.01 eV on average (under 1%), and by 0.17 eV at most.", "Energies are electronic ones, extrapolated to no smearing, with no zero-point, thermal or entropy terms and no spin–orbit coupling. They hold for this slab and coverage, and the slab's size wasn't varied for this case."], "doubts": ["Some of these results are doubtful; see the notes after them."], "reacting_bonds": {"site_and_mechanism": "the two groups join and leave", "bonds_to_form": ["H159–H160"], "bonds_to_break": ["Ge11–H159", "Ge12–H160"], "pairs_that_the_search_drew_together": ["Ge11–H160"]}, "outcome": "One saddle was found on the path.", "values": [{"quantity": "barrier", "definition": "The energy of the saddle less that of the surface before the step. The path itself starts 0.93 eV above the latter, and no barrier between those two was calculated.", "eV": {"r²SCAN+rVV10": 2.24, "HSE06-D3(BJ)": 2.26, "rev-vdW-DF2": 1.97, "RPBE": 2.01, "ωB97M-V on a cluster": 2.5}, "agreement": "The slab's 3 methods with dispersion span 0.29 eV, or 13% of r²SCAN+rVV10's value.", "zero_point_term_to_add_eV": {"r²SCAN+rVV10": -0.11}}, {"quantity": "reverse barrier", "definition": "The energy of the saddle less that of the path's end.", "eV": {"r²SCAN+rVV10": 0.86, "HSE06-D3(BJ)": 0.91, "rev-vdW-DF2": 1.01, "RPBE": 1.11, "ωB97M-V on a cluster": 1.07}, "agreement": "The slab's 3 methods with dispersion span 0.15 eV, or 17% of r²SCAN+rVV10's value.", "zero_point_term_to_add_eV": {"r²SCAN+rVV10": -0.03}}, {"quantity": "reaction energy", "definition": "The energy of the products apart less that of the surface before the step. It's negative where the step releases energy. The surface after is the lowest of 3 relaxed forms.", "eV": {"r²SCAN+rVV10": 1.42, "HSE06-D3(BJ)": 1.42, "rev-vdW-DF2": 1.01, "RPBE": 0.87, "ωB97M-V on a cluster": 1.52}, "agreement": "The slab's 3 methods with dispersion agree on the sign, and span 0.41 eV, or 29% of r²SCAN+rVV10's value. RPBE, without dispersion, has the same sign as r²SCAN+rVV10.", "zero_point_term_to_add_eV": {"r²SCAN+rVV10": -0.14}}, {"quantity": "reaction energy before anything leaves", "definition": "The energy of the path's end less that of the surface before the step.", "eV": {"r²SCAN+rVV10": 1.38, "HSE06-D3(BJ)": 1.35, "rev-vdW-DF2": 0.95, "RPBE": 0.91, "ωB97M-V on a cluster": 1.43}, "agreement": "The slab's 3 methods with dispersion agree on the sign, and span 0.43 eV, or 31% of r²SCAN+rVV10's value. RPBE, without dispersion, has the same sign as r²SCAN+rVV10.", "zero_point_term_to_add_eV": {"r²SCAN+rVV10": -0.08}}, {"quantity": "desorption energy of what leaves", "definition": "The energy of the products apart less that of the path's end. It includes the surface's relaxation afterwards, and no barrier to it was searched for.", "eV": {"r²SCAN+rVV10": 0.04, "HSE06-D3(BJ)": 0.08, "rev-vdW-DF2": 0.05, "RPBE": -0.03, "ωB97M-V on a cluster": 0.09}, "agreement": "The slab's 3 methods with dispersion agree on the sign, and span 0.04 eV.", "zero_point_term_to_add_eV": {"r²SCAN+rVV10": -0.05}}], "rate_constants": {"about": "log₁₀ of rates in s⁻¹ over one saddle at one site, by harmonic transition-state theory. Each takes its method's energies, and r²SCAN+rVV10's quantum vibrations of the atoms that the zero-point terms cover, with those under 50 cm⁻¹ raised to that. The spread is that of the methods with dispersion. It isn't the whole error, since tunnelling, other paths, anharmonic motion and the other atoms' entropy are left out. None is given where a barrier is too low for the theory, or from a molecule that the method binds by under 3kT. They haven't been checked against measurements, and aren't rates of growth or etching.", "tables": [{"of": "From the surface before the step over the saddle.", "rates": [{"celsius": 400, "log10_per_second": {"r²SCAN+rVV10": -2.5, "HSE06-D3(BJ)": -2.7, "rev-vdW-DF2": -0.5, "RPBE": -0.8, "ωB97M-V on a cluster": -4.5}, "spread_in_decades": 4.0}, {"celsius": 600, "log10_per_second": {"r²SCAN+rVV10": 1.2, "HSE06-D3(BJ)": 1.1, "rev-vdW-DF2": 2.8, "RPBE": 2.5, "ωB97M-V on a cluster": -0.3}, "spread_in_decades": 3.1}, {"celsius": 800, "log10_per_second": {"r²SCAN+rVV10": 3.6, "HSE06-D3(BJ)": 3.5, "rev-vdW-DF2": 4.8, "RPBE": 4.6, "ωB97M-V on a cluster": 2.3}, "spread_in_decades": 2.5}, {"celsius": 1000, "log10_per_second": {"r²SCAN+rVV10": 5.2, "HSE06-D3(BJ)": 5.1, "rev-vdW-DF2": 6.3, "RPBE": 6.1, "ωB97M-V on a cluster": 4.1}, "spread_in_decades": 2.2}]}]}, "states": {"about": "All of these are r²SCAN+rVV10's, unless a key names another method. An atom's number is its place in the cell, and a bonded neighbour is any atom within about 1.3 times the sum of the covalent radii, which at a saddle can be a mere contact. Energies count from the surface before the step, with any arriving gas far away. An imaginary wavenumber is from DFT's curvature along a direction that the optimiser's model gave, so its size is a lower limit. Stiff vibrations are the harmonic ones above 1300 cm⁻¹, of the atoms around the reacting bonds alone. Bader's charges are left out where their basins were doubtful, and on a slab with covalent bonds between like atoms, where their signs can mislead. Löwdin's are on another scale, and are too positive by the electrons that their orbitals miss, as their mean shows. A slab's gap and edges are those of the whole thin slab at its k-points, surface states and underside included, so they aren't the material's own. Those points omit Γ, so they can overstate even the slab's gap, and serve only to compare states. Where a molecule has no bound empty level, its LUMO is a state of its box. The dipole is the whole cell's, and is positive where its positive end is on top.", "in_order": [{"state": "the surface before the step", "is": "a minimum", "energy_eV": 0.0, "lengths_Å": {"H159–H160": 3.65, "Ge11–H159": 1.54, "Ge12–H160": 1.54, "Ge11–H160": 3.38}, "stiff_vibrations_per_cm": [2059, 2065], "bonded_neighbours_Å": {"Ge11": "H159 1.54, Si27 2.38, Ge23 2.42, Ge12 2.48", "Ge12": "H160 1.54, Ge24 2.41, Ge28 2.42, Ge11 2.48", "H159": "Ge11 1.54", "H160": "Ge12 1.54"}, "loewdin_charges_e": {"Ge11": 0.07, "Ge12": 0.1, "H159": -0.01, "H160": -0.02, "mean of all atoms": 0.03}, "gap_eV": {"r²SCAN+rVV10": 1.87, "HSE06-D3(BJ)": 2.29}, "band_edges_from_the_vacuum_eV": {"r²SCAN+rVV10": {"highest_filled": -5.04, "lowest_empty": -3.18}, "HSE06-D3(BJ)": {"highest_filled": -5.25, "lowest_empty": -2.96}}, "dipole_e_Å": 0.25}, {"state": "the path's start", "is": "a minimum", "energy_eV": 0.93, "lengths_Å": {"H159–H160": 2.4, "Ge11–H159": 1.54, "Ge12–H160": 1.81, "Ge11–H160": 1.66}, "other_bonds_since_the_reactants": "Ge11–Ge12 parted"}, {"state": "the saddle", "is": "a saddle", "energy_eV": 2.24, "lengths_Å": {"H159–H160": 1.06, "Ge11–H159": 1.72, "Ge12–H160": 2.01, "Ge11–H160": 1.8}, "angles_deg": {"Ge11–H159–H160": 77, "Ge12–H160–H159": 155}, "imaginary_wavenumber_per_cm": 1188, "stiff_vibrations_per_cm": [1616], "bonded_neighbours_Å": {"Ge11": "H159 1.72, H160 1.80, Si27 2.37, Ge23 2.42, Ge12 2.61", "Ge12": "Ge28 2.47, Ge24 2.47, Ge11 2.61", "H159": "Ge11 1.72", "H160": "Ge11 1.80"}, "loewdin_charges_e": {"Ge11": 0.13, "Ge12": -0.15, "H159": 0.03, "H160": 0.14, "mean of all atoms": 0.03}, "gap_eV": {"r²SCAN+rVV10": 1.82, "HSE06-D3(BJ)": 2.23}, "dipole_e_Å": 0.24}, {"state": "the path's end", "is": "a minimum", "energy_eV": 1.38, "lengths_Å": {"H159–H160": 0.75, "Ge11–H159": 3.06, "Ge12–H160": 4.06, "Ge11–H160": 2.94}, "stiff_vibrations_per_cm": [4365], "bonded_neighbours_Å": {"Ge11": "Si27 2.38, Ge23 2.41, Ge12 2.49", "Ge12": "Ge11 2.49, Ge24 2.50, Ge28 2.50", "H159": "H160 0.75", "H160": "H159 0.75"}, "loewdin_charges_e": {"Ge11": 0.21, "Ge12": -0.1, "H159": 0.04, "H160": 0.04, "mean of all atoms": 0.03}, "gap_eV": {"r²SCAN+rVV10": 1.18, "HSE06-D3(BJ)": 1.6}, "dipole_e_Å": 0.22}, {"state": "the surface after the step", "is": "a minimum", "bonded_neighbours_Å": {"Ge11": "Si27 2.46, Ge12 2.48, Ge23 2.50", "Ge12": "Ge24 2.40, Ge28 2.41, Ge11 2.48"}, "loewdin_charges_e": {"Ge11": -0.13, "Ge12": 0.22, "mean of all atoms": 0.03}, "gap_eV": {"r²SCAN+rVV10": 1.13, "HSE06-D3(BJ)": 1.54}, "band_edges_from_the_vacuum_eV": {"r²SCAN+rVV10": {"highest_filled": -5.02, "lowest_empty": -3.89}, "HSE06-D3(BJ)": {"highest_filled": -5.21, "lowest_empty": -3.67}}, "dipole_e_Å": 0.19}, {"state": "the leaving gas", "is": "a molecule of H₂", "lengths_Å": {"H159–H160": 0.74}, "stiff_vibrations_per_cm": [4430], "bonded_neighbours_Å": {"H159": "H160 0.74", "H160": "H159 0.74"}, "loewdin_charges_e": {"H159": 0.04, "H160": 0.04, "mean of all atoms": 0.04}, "homo_lumo_gap_eV": {"r²SCAN+rVV10": 10.91, "HSE06-D3(BJ)": 11.49}}]}, "structures": {"about": "Positions in Å of the reacting groups and the atoms that hold them, with the vacuum along +z. The slab is periodic in its plane, so two bonded atoms may be printed a cell apart. The minima and saddles are r²SCAN+rVV10's.", "the path's start": "Ge11 8.06 7.76 15.35; Ge12 11.43 7.73 15.76; Ge23 7.79 5.72 14.10; Ge24 11.48 5.85 14.16; Si27 7.83 9.70 14.01; Ge28 11.47 9.51 14.04; H159 7.37 7.83 16.72; H160 9.62 7.74 15.90", "the saddle": "Ge11 8.56 7.74 15.06; Ge12 11.10 7.74 15.67; Ge23 7.79 5.66 14.10; Ge24 11.46 5.82 14.15; Si27 7.84 9.74 14.00; Ge28 11.46 9.55 14.03; H159 8.30 7.85 16.76; H160 9.36 7.83 16.67", "the path's end": "Ge11 8.80 7.73 15.00; Ge12 11.17 7.74 15.77; Ge23 7.77 5.73 14.15; Ge24 11.48 5.84 14.17; Si27 7.84 9.68 14.01; Ge28 11.46 9.52 14.04; H159 6.90 8.23 17.35; H160 7.59 8.24 17.63"}, "notes_on_the_results": {"doubts": ["As relaxed, the path's start differs from the surface as it was built and described: it has gained 1 Ge–H bond and has lost 1 Ge–Ge bond.", "The path's start lies 0.93 eV above the surface before the step. No path up to it was converged, so a higher saddle may lie there.", "By the path's start, Ge11–Ge12 parted too. The equation doesn't show that, and the energies include it."]}, "run_times": ["relaxations with the learned potential PET-MAD and D3(BJ) (160 atoms): 42 s on 8 vCPUs (AMD EPYC).", "search for the step's paths with the learned potential PET-MAD and D3(BJ) (160 atoms): 1,395 s on 16 vCPUs (AMD EPYC).", "r²SCAN+rVV10 relaxation in our DFT code, with the learned potential PET-MAD choosing the steps, 4 runs (158 to 160 atoms): 62 to 124 s each on 16 vCPUs (AMD EPYC).", "r²SCAN+rVV10 single point in our DFT code, with a search for lower electronic states, 8 runs (158 to 160 atoms): 122 to 375 s each on 16 vCPUs (AMD EPYC).", "r²SCAN+rVV10 search for saddles and their ends in our DFT code, with the learned potential PET-MAD choosing the steps (160 atoms): 2,448 s on 16 vCPUs (AMD EPYC).", "r²SCAN+rVV10 relaxation of a molecule in our DFT code, with the learned potential PET-MAD choosing the steps (2 atoms): 22 s on 8 vCPUs (AMD EPYC).", "r²SCAN+rVV10 single point of a molecule in our DFT code, with a search for lower electronic states (2 atoms): 26 s on 8 vCPUs (AMD EPYC).", "rev-vdW-DF2 single point of a molecule in our DFT code, with a search for lower electronic states (2 atoms): 14 s on 8 vCPUs (AMD EPYC).", "RPBE single point of a molecule in our DFT code, with a search for lower electronic states (2 atoms): 8 s on 8 vCPUs (AMD EPYC).", "HSE06-D3(BJ) single point of a molecule in our DFT code, with a search for lower electronic states (2 atoms): 13 s on 8 vCPUs (AMD EPYC).", "rev-vdW-DF2 single point in our DFT code, with a search for lower electronic states (160 atoms): 82 s on 16 vCPUs (AMD EPYC).", "RPBE single point in our DFT code, with a search for lower electronic states (160 atoms): 71 s on 16 vCPUs (AMD EPYC).", "HSE06-D3(BJ) single point in our DFT code, with a search for lower electronic states (160 atoms): 29 s on one H200.", "rev-vdW-DF2 single points on 3 structures in our DFT code, with a search for lower electronic states (160 atoms): 248 s on 16 vCPUs (AMD EPYC).", "RPBE single points on 3 structures in our DFT code, with a search for lower electronic states (160 atoms): 223 s on 16 vCPUs (AMD EPYC).", "HSE06-D3(BJ) single points on 3 structures in our DFT code, with a search for lower electronic states (160 atoms): 76 s on one H200.", "r²SCAN+rVV10 force constants by finite differences in our DFT code, 4 runs (158 to 160 atoms): 492 to 826 s each on 16 vCPUs (AMD EPYC).", "r²SCAN+rVV10 force constants by finite differences in our DFT code (2 atoms): 27 s on 8 vCPUs (AMD EPYC).", "single points of a molecule or a capped cluster in HSE06-D3(BJ), ωB97M-V, r²SCAN+rVV10, in a triple-zeta basis, in our DFT code, 5 runs (2 to 23 atoms): 3 to 20 s each on 8 vCPUs (AMD EPYC)."]}